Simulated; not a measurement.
{"formula": "CuHg2BS4", "space_group": "I-4", "property": "point defect", "of": {"defect": "Mn on Cu's site"}, "method": {"name": "HSE06 supercell at one k-point, with the atoms held where r²SCAN left them after a search in PBEsol, and corrected for its size", "program": "VASP 6.6.1, with our DFT code for the band gap and the permittivities, and pydefect 0.10.1 for the correction", "known_error": "Twelve levels of V to Ni in five semiconductors, none an oxide or halide, lay 0.2 eV too near the valence band on average and up to 0.75."}, "notes": ["Charges from +4 to 0 were calculated, in a supercell of 48 atoms whose images lie 10.1 Å apart. There, at one mean-value k-point, away from Γ, VASP relaxed 27 defect structures with PBEsol, and then, with r²SCAN, the best at each charge that the defect held. A relaxation stops, often at its first step in the second functional, once it is predicted to gain under 4 meV more in the first or 8 meV in the second, and that gain is counted. One that runs out of steps may have up to 50 meV left. The size correction (after Kumagai and Oba) uses a static permittivity of 17.2 to 19.8 by axis, from our DFT code's perturbation theory with r²SCAN. That functional gives this crystal a direct gap of only 0.44 eV, so the permittivity is a rough one, from a coarse k-mesh that avoids the points of high symmetry.", "Where Mn has a partly filled d or f shell, its levels are less sure, since its structures and spins come from semilocal functionals, and a hybrid too can misplace such a shell.", "Only the nearest neighbours are listed, so longer bonds may be left out.", "The remaining notes are on the crystal's structure and ground state.", "r²SCAN puts Cu's and Ag's filled d levels too high, so such a compound's gap is typically 0.6 to 1.1 eV too narrow, and can close."], "caution": "Some of these results are doubtful; see the notes after them.", "structure": {"cell": {"a": 5.493, "c": 10.195}, "sites": [["Cu", "2a", 0, 0, 0], ["Hg", "2b", 0, 0, 0.5], ["Hg", "2c", 0, 0.5, 0.25], ["B", "2d", 0, 0.5, 0.75], ["S", "8g", 0.1786, 0.2794, 0.8638]], "relaxed_in": "r²SCAN", "starting_structure": "a calculated one from the Alexandria database"}, "values": {"host_band_gap_eV": 1.25, "stable_charges": [1, 0], "further_charges_may_be_stable": true, "transition_levels": [{"charges": "+1/0", "above_valence_band_eV": null, "below_conduction_band_eV": null}]}, "ground_state": {"method": "r²SCAN", "program": "our DFT code", "energy_above_hull_meV_per_atom": 34, "magnetic_order": "none"}, "notes_on_the_results": {"notes": ["VASP then ran HSE06 on three of the defect's structures and on the perfect cell, with the atoms held. Those are the states that were stable in r²SCAN or might become so, with any other spin that lay lowest in PBEsol but that neither of the two could hold, and the hybrid hasn't tested any other charge. The valence-band top is the perfect cell's highest level, moved by r²SCAN's step from its k-point to the true top, and the gap of 1.3 eV is HSE06's by our DFT code. These values leave out spin–orbit coupling, which hardly changes the ground state's gap.", "As the Fermi level rises through the gap, the defect's charge goes from +1 to 0. (+1/0) isn't settled: at a charge of 0, a further electron may well be held like the one before it, but this method can't show by how much. It isn't known whether the defect can turn negative.", "Counting from the valence-band top, the study from r²SCAN's energies, in the same gap, has (+1/0) not settled.", "At a charge of +1, with five unpaired electrons and 97% of the atoms' spin on one Mn, it has 4 S at 2.40 Å, where Cu had 4 S at 2.29 Å.", "In HSE06 some of the charge is in a band at a charge of +4 and 0, so those are left out.", "These further numbers aren't settled. A state at a charge of 0 isn't counted, since some of the charge is in a band. If it is counted, then by HSE06's own states, at +4, +1 and 0, (+1/0) lies 0.37 eV inside the conduction band. The energy of so spread an electron depends on the cell. At its one k-point, the perfect crystal's lowest empty level lies 0.59 eV above the conduction-band bottom, and the electron gains up to 0.14 eV by exchange with itself."]}, "run_times": {"this_property": ["Our DFT code, HSE06 single point with band energies (8 atoms, 5×5×5 k-mesh, bands at 2 k-points): 1.9 min on 16 vCPUs (Intel Xeon).", "Our DFT code, r²SCAN single point with band energies (8 atoms, 128 k-points, bands at 4 k-points): 4 s on 4 vCPUs (AMD EPYC 9R45).", "Our DFT code, r²SCAN DFPT permittivity and Born charges with their ground state (8 atoms, 4×4×4 k-mesh): 3.5 min on 4 vCPUs (AMD EPYC 9R14).", "Our DFT code, r²SCAN DFPT Γ-point phonons with their ground state (8 atoms, 4×4×4 k-mesh): 15 min on 4 vCPUs (AMD EPYC 9R45).", "pydefect, finite-size charge corrections, 29 runs: 1 to 4 s each on 4 vCPUs, summing to 63 s.", "Its runs, timed or not, include those on the perfect crystal, and the semilocal search for the defect's structures."]}}